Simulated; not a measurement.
{"formula": "Sr2AuSn3", "space_group": "Cm", "property": "Mössbauer parameters", "of": {"nucleus": "197Au"}, "method": {"name": "r²SCAN", "program": "dft", "known_error": "Those of linear gold(I) were 11 to 38% too small, and those of square-planar gold(III) up to 1.9 mm/s off, most of all where the measured one is near zero."}, "notes": ["Spin–orbit coupling is left out, which can move the gradients at and beside Au and Sn. In our tests it moved some heavy elements' by next to nothing, and Bi's in Bi₂Se₃ by over half.", "The line was fitted to shifts from −1.47 to +2.45 mm/s, so one outside that range may be further off."], "values": {"sites": {"Au": {"isomer_shift_mm_per_s": null, "quadrupole_splitting_mm_per_s": -0.78, "Vzz_1e21_V_per_m2": -7.13, "asymmetry": 0.4, "Vzz_axis": "along b"}}}, "structure": {"cell": {"a": 11.718, "b": 4.952, "c": 7.854, "beta": 131.42}, "sites": [["Sr", "2a", 0, 0, 0], ["Sr", "2a", 0.1131, 0, 0.6103], ["Au", "2a", 0.386, 0, 0.5778], ["Sn", "2a", 0.3922, 0, 0.2124], ["Sn", "2a", 0.6927, 0, 0.9837], ["Sn", "2a", 0.7316, 0, 0.4104]], "relaxed_in": "r²SCAN", "starting_structure": "a calculated one from the Alexandria database"}, "ground_state": {"method": "r²SCAN", "program": "dft", "energy_above_hull_meV_per_atom": 86, "magnetic_order": "none"}, "notes_on_the_results": {"notes": ["The parameters are for atoms at rest. Velocities are for the γ ray of 77.3 keV. The splitting has the sign of eQVzz, for the ground level's tabulated quadrupole moment Q of +547 mb (Stone, IAEA, INDC(NDS)-0833, 2021).", "At Au the isomer shift comes out as +2.74 mm/s.", "By Löwdin's projections in the DFT code, Au's d orbitals hold 9.64 electrons, and dxy + dx²−y² − (dxz + dyz)/2 − dz² is +0.02, with z along the axis of Vzz. These counts move charge from anions to cations, so they compare only between sites with like neighbours, and to about 0.03 electron. A positive imbalance makes Vzz more positive, but uneven p orbitals, which aren't counted, often outweigh it.", "The isomer shift is against a source in Pt, from the density at the nucleus by a straight line that is fitted to the measured shifts of 12 sites. It misses those by nearly a fifth of their range, so the shift isn't given as a value.", "The remaining notes are on the crystal's structure and ground state.", "Another structure of this formula, one from Alexandria in space group Fmmm, lies 55 meV per atom below the crystal."]}, "run_times": {"this_property": ["r²SCAN single point with electric field gradients (6 atoms, 2,673 k-points): 82 s on 16 vCPUs (Intel Xeon).", "r²SCAN single point with electric field gradients on a coarser k-mesh as a check (6 atoms, 1,176 k-points): 95 s on 4 vCPUs (Intel Xeon).", "r²SCAN single point (6 atoms, 560 k-points): 95 s on 4 vCPUs (Intel Xeon).", "Together these used 35 vCPU-minutes."]}}